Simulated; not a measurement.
{"formula": "Sr3Ag3Zn8", "space_group": "Immm", "property": "optical response and colour of a metal", "method": {"name": "r²SCAN", "program": "dft", "known_error": "In our tests on 21 metals, its reflectance near 633 nm missed the measured one by 4 percentage points in the median, but by 19 to 28 in copper, TiN and AuAl₂, and in an earlier test by 38 in VN."}, "notes": ["The spectrum is that of independent particles, without local fields or spin–orbit coupling. The free electrons' damping isn't calculated, but taken as 0.1 eV. The transitions between bands are smeared by 0.1 eV, and their lifetimes, which would smooth peaks and dips, are left out.", "A reflectance is a flat surface's at normal incidence, and the colour is that of its mirror reflection in daylight. They and ε are means over polarisations. The film is free-standing and has that mean ε, and the sunlight is AM1.5G. The sphere is far smaller than the wavelength, and a value for a range is a mean over photon energy.", "r²SCAN puts the filled d bands of Ag too high, so any transitions from them begin too low, in a true metal by some tenths of an eV.", "The lowest plasmon is taken as the first energy at which ε₁ rises through zero with an ε₂ under 2, or under 5 if that zero is sharp. The strongest peak of energy loss can lie far higher. Over 8 eV ε₁ often grazes zero, so the plasmon can be many eV wide, and another zero could have counted. Its energy hasn't been tested against measurement."], "structure": {"cell": {"a": 4.511, "b": 9.43, "c": 13.48}, "sites": [["Sr", "2a", 0, 0, 0], ["Sr", "4i", 0, 0, 0.3072], ["Ag", "2d", 0.5, 0, 0.5], ["Ag", "4h", 0, 0.2178, 0.5], ["Zn", "8l", 0, 0.2787, 0.1306], ["Zn", "8l", 0, 0.3556, 0.3268]], "relaxed_in": "r²SCAN", "starting_structure": "a calculated one from the Alexandria database"}, "values": {"unscreened_plasma_energy_of_free_electrons_eV": 4.47, "least_unscreened_plasma_energy_over_polarisations_eV": 3.95, "polarisation_of_plasmon_and_onset": "along a", "lowest_plasmon_eV": 10.35, "interband_onset_eV": null, "reflectance_percent": {"450 nm": 67, "550 nm": 69, "633 nm": 74, "650 nm": 74}, "permittivity_at_633_nm": {"ε1": -15, "ε2": 14}, "interband_ε2": {"0.5 eV": 96, "0.75 eV": 53, "1 eV": 45, "1.25 eV": 35, "1.5 eV": 27, "2 eV": 13, "3 eV": 6.4, "5 eV": 3.6}, "plasmonic_quality_−ε1/ε2_at_633_nm": 1.1, "colour_CIELAB": {"L*": 87, "a*": 3, "b*": 2, "C*": 4}, "sunlight_absorbed_by_an_opaque_piece_percent": 27, "daylight_through_a_10_nm_film_percent": 31, "width_of_hyperbolic_range_eV": 0.0, "absorption_of_a_small_sphere_in_water_um2_per_um3": {"400 to 700 nm": 20, "700 to 1350 nm": 3.3}, "mean_interband_ε2_from_800_to_2500_nm": 46}, "ground_state": {"method": "r²SCAN", "program": "dft", "energy_above_hull_meV_per_atom": 52, "magnetic_order": "none"}, "notes_on_the_results": {"notes": ["The free electrons' plasma energy is 4.47 eV (5.0 along a, 4.0 along b and 4.4 along c). The plasmon is given for light polarised along a, where the crystal conducts best. With the transitions between bands, the lowest plasmon lies at 10.35 eV, where that polarisation's ε₁ rises through zero and ε₂, with the free electrons' part, is 0.94.", "For light polarised along a, the ε₂ of the transitions between bands is already over 1 at 0.3 eV, the lowest energy that is looked at, so no onset is given. A clear window, in which it stays under 1 just above the plasmon, is looked for only where the plasmon lies under 5 eV.", "The absorption of a small sphere of it in water has no strong, clear peak between 0.5 and 5 eV, but rises to 104 μm² per μm³ by 5 eV. The sphere's plasmon needs ε₁ near −3.5 and a small ε₂."]}, "run_times": {"this_property": ["r²SCAN single point with independent-particle optics (14 atoms, 288 k-points, 144-point k-mesh for the optics, 191 bands, k·p interpolation between the k-points): 51 s on 16 vCPUs (AMD EPYC)."]}}